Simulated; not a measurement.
{"formula": "SrGaIrO5", "space_group": "C2/c", "property": "infrared spectrum", "method": {"name": "r²SCAN, from the harmonic vibrations at Γ and the Born charges, with those charges from Berry phases, and with the electronic permittivity in PBEsol+U (U = 2.5 eV on Ir)", "program": "dft", "known_error": "In our tests of r²SCAN on 200 measured infrared and Raman lines of 41 crystals, half of the frequencies were within 1.6% and nine in ten within 7%, soft ones worst, but no intensity was compared with a measurement; none of those tests was on a magnet."}, "notes": ["By symmetry, the optical modes are 9Ag + 12Bg, seen in Raman spectra alone; and 11Au + 13Bu, seen in infrared spectra alone.", "Only a few kinds of bond are examined in naming a mode's motion, so it may also stretch others.", "The lines are at their harmonic, transverse frequencies. Stability away from Γ wasn't calculated. Intensities are areas, averaged over directions and for a mole of the formula as it's written. A relative one has the largest as 100, and is null where symmetry forbids the line. Brackets give the direction of the field that is absorbed. Only the main shares of the kinetic energy are given.", "The values leave out spin–orbit coupling.", "The remaining notes are on the crystal's structure and ground state.", "The magnetic orders were compared without spin–orbit coupling, which is strong on Ir, and can change which is lowest.", "r²SCAN can choose the wrong magnetic order, or give one to a crystal that really has none."], "caution": "Some of these results are doubtful; see the notes after them.", "structure": {"cell": {"a": 6.779, "b": 9.277, "c": 7.281, "beta": 114.58}, "sites": [["Sr", "4e", 0, 0.3346, 0.25], ["Ga", "4e", 0, 0.6942, 0.25], ["Ir", "4a", 0, 0, 0], ["O", "4e", 0, 0.0705, 0.25], ["O", "8f", 0.0989, 0.2014, 0.5936], ["O", "8f", 0.2012, 0.4377, 0.9216]], "relaxed_in": "r²SCAN", "starting_structure": "a calculated one from the Alexandria database"}, "values": {"infrared_active_lines": 24, "strongest_line_cm-1": 583, "its_intensity_km_per_mol": 1661, "total_intensity_km_per_mol": 9736, "highest_polar_longitudinal_frequency_cm-1": 741, "lines": [{"frequency_cm-1": 57, "symmetry": "Bg", "relative_intensity": null, "raman_active": true, "kinetic_energy": "Sr 84%"}, {"frequency_cm-1": 82, "symmetry": "Bu (⊥ b)", "relative_intensity": 6, "raman_active": false, "kinetic_energy": "Sr 72%, Ir 20%"}, {"frequency_cm-1": 86, "symmetry": "Bg", "relative_intensity": null, "raman_active": true, "kinetic_energy": "O 70%, Ga 29%"}, {"frequency_cm-1": 123, "symmetry": "Au (∥ b)", "relative_intensity": 0, "raman_active": false, "kinetic_energy": "Ir 72%"}, {"frequency_cm-1": 135, "symmetry": "Bu (⊥ b)", "relative_intensity": 2, "raman_active": false, "kinetic_energy": "Ir 52%, Sr 18%, Ga 17%"}, {"frequency_cm-1": 135, "symmetry": "Ag", "relative_intensity": null, "raman_active": true, "kinetic_energy": "Sr 60%, Ga 23%, O 16%"}, {"frequency_cm-1": 148, "symmetry": "Bg", "relative_intensity": null, "raman_active": true, "kinetic_energy": "Sr 53%, Ga 36%"}, {"frequency_cm-1": 157, "symmetry": "Bu (⊥ b)", "relative_intensity": 0, "raman_active": false, "kinetic_energy": "Sr 44%, Ir 30%"}, {"frequency_cm-1": 183, "symmetry": "Au (∥ b)", "relative_intensity": 2, "raman_active": false, "kinetic_energy": "Sr 58%, Ir 30%"}, {"frequency_cm-1": 201, "symmetry": "Bg", "relative_intensity": null, "raman_active": true, "kinetic_energy": "Sr 42%, Ga 40%, O 18%"}, {"frequency_cm-1": 203, "symmetry": "Ag", "relative_intensity": null, "raman_active": true, "kinetic_energy": "Ga 49%, Sr 30%, O 21%"}, {"frequency_cm-1": 206, "symmetry": "Bu (⊥ b)", "relative_intensity": 12, "raman_active": false, "kinetic_energy": "Ga 49%, Ir 28%, O 20%"}, {"frequency_cm-1": 218, "symmetry": "Bg", "relative_intensity": null, "raman_active": true, "kinetic_energy": "O 66%, Ga 18%, Sr 16%"}, {"frequency_cm-1": 223, "symmetry": "Au (∥ b)", "relative_intensity": 1, "raman_active": false, "kinetic_energy": "Ir 64%, O 29%"}, {"frequency_cm-1": 230, "symmetry": "Bu (⊥ b)", "relative_intensity": 3, "raman_active": false, "kinetic_energy": "Ga 49%, O 23%"}, {"frequency_cm-1": 244, "symmetry": "Au (∥ b)", "relative_intensity": 6, "raman_active": false, "kinetic_energy": "Ga 39%, Ir 28%, O 28%"}, {"frequency_cm-1": 254, "symmetry": "Ag", "relative_intensity": null, "raman_active": true, "kinetic_energy": "O 91%"}, {"frequency_cm-1": 261, "symmetry": "Bg", "relative_intensity": null, "raman_active": true, "kinetic_energy": "O 66%, Ga 34%"}, {"frequency_cm-1": 298, "symmetry": "Bu (⊥ b)", "relative_intensity": 34, "raman_active": false, "kinetic_energy": "O 80%"}, {"frequency_cm-1": 310, "symmetry": "Ag", "relative_intensity": null, "raman_active": true, "kinetic_energy": "O 97%"}, {"frequency_cm-1": 315, "symmetry": "Au (∥ b)", "relative_intensity": 12, "raman_active": false, "kinetic_energy": "O 61%, Ir 24%"}, {"frequency_cm-1": 334, "symmetry": "Bu (⊥ b)", "relative_intensity": 21, "raman_active": false, "kinetic_energy": "O 84%"}, {"frequency_cm-1": 351, "symmetry": "Bu (⊥ b)", "relative_intensity": 45, "raman_active": false, "kinetic_energy": "O 87%"}, {"frequency_cm-1": 355, "symmetry": "Bg", "relative_intensity": null, "raman_active": true, "kinetic_energy": "O 89%"}, {"frequency_cm-1": 381, "symmetry": "Au (∥ b)", "relative_intensity": 2, "raman_active": false, "kinetic_energy": "O 92%"}, {"frequency_cm-1": 389, "symmetry": "Bg", "relative_intensity": null, "raman_active": true, "kinetic_energy": "O 89%"}, {"frequency_cm-1": 400, "symmetry": "Ag", "relative_intensity": null, "raman_active": true, "kinetic_energy": "O 84%, Ga 16%"}, {"frequency_cm-1": 402, "symmetry": "Bu (⊥ b)", "relative_intensity": 15, "raman_active": false, "kinetic_energy": "O 81%"}, {"frequency_cm-1": 408, "symmetry": "Au (∥ b)", "relative_intensity": 23, "raman_active": false, "kinetic_energy": "O 77%"}, {"frequency_cm-1": 437, "symmetry": "Ag", "relative_intensity": null, "raman_active": true, "kinetic_energy": "O 97%"}, {"frequency_cm-1": 481, "symmetry": "Au (∥ b)", "relative_intensity": 21, "raman_active": false, "kinetic_energy": "O 95%", "motion": "stretches Ir–O"}, {"frequency_cm-1": 482, "symmetry": "Bu (⊥ b)", "relative_intensity": 24, "raman_active": false, "kinetic_energy": "O 78%", "motion": "stretches Ir–O"}, {"frequency_cm-1": 493, "symmetry": "Bg", "relative_intensity": null, "raman_active": true, "kinetic_energy": "O 92%"}, {"frequency_cm-1": 495, "symmetry": "Ag", "relative_intensity": null, "raman_active": true, "kinetic_energy": "O 100%"}, {"frequency_cm-1": 563, "symmetry": "Au (∥ b)", "relative_intensity": 20, "raman_active": false, "kinetic_energy": "O 91%"}, {"frequency_cm-1": 583, "symmetry": "Bu (⊥ b)", "relative_intensity": 100, "raman_active": false, "kinetic_energy": "O 94%", "motion": "stretches Ga–O and Ir–O"}, {"frequency_cm-1": 607, "symmetry": "Bg", "relative_intensity": null, "raman_active": true, "kinetic_energy": "O 96%", "motion": "stretches Ga–O and Ir–O"}, {"frequency_cm-1": 632, "symmetry": "Au (∥ b)", "relative_intensity": 50, "raman_active": false, "kinetic_energy": "O 92%", "motion": "stretches Ga–O"}, {"frequency_cm-1": 658, "symmetry": "Ag", "relative_intensity": null, "raman_active": true, "kinetic_energy": "O 94%", "motion": "stretches Ga–O"}, {"frequency_cm-1": 660, "symmetry": "Bu (⊥ b)", "relative_intensity": 87, "raman_active": false, "kinetic_energy": "O 90%", "motion": "stretches Ga–O and Ir–O"}, {"frequency_cm-1": 690, "symmetry": "Bu (⊥ b)", "relative_intensity": 99, "raman_active": false, "kinetic_energy": "O 94%", "motion": "stretches Ir–O"}, {"frequency_cm-1": 709, "symmetry": "Bg", "relative_intensity": null, "raman_active": true, "kinetic_energy": "O 92%", "motion": "stretches Ga–O and Ir–O"}, {"frequency_cm-1": 740, "symmetry": "Au (∥ b)", "relative_intensity": 0, "raman_active": false, "kinetic_energy": "O 97%", "motion": "stretches Ir–O and Ga–O"}, {"frequency_cm-1": 745, "symmetry": "Bg", "relative_intensity": null, "raman_active": true, "kinetic_energy": "O 99%", "motion": "stretches Ir–O"}, {"frequency_cm-1": 767, "symmetry": "Ag", "relative_intensity": null, "raman_active": true, "kinetic_energy": "O 100%", "motion": "stretches Ir–O and Ga–O"}]}, "ground_state": {"method": "r²SCAN", "program": "dft", "energy_above_hull_meV_per_atom": 27, "magnetic_order": "antiferromagnetic"}, "notes_on_the_results": {"notes": ["HSE06 gave no electronic permittivity. The response to a field didn't converge with the k-points of our usual mesh, and no finer one was run. So PBEsol stood in for HSE06, with a U of 2.5 eV on Ir. In our tests PBEsol+U's value was 8 to 34% above HSE06's in seven magnets, and 81% in one with a narrow gap, so it doesn't compare well with another crystal's in HSE06.", "The second strongest line, at 690 cm⁻¹, is 99% as strong as the strongest, so a small error could make them change places.", "The Born charges, as means over directions and each element's atoms, are 2.57 for Sr, 3.51 for Ga, 6.28 for Ir and −2.47 for O. A line's dipole needn't follow from the mean Born charges, since their principal values run from 2.62 to 3.98 for Ga, from 4.11 to 8.72 for Ir and from −6.69 to −0.77 for O.", "The remaining notes are on the crystal's structure and ground state.", "Against the structure on which the magnetic orders were first compared, the lowest one's relaxation shifts atoms by up to 0.10 Å.", "The ground state's band edges weren't searched for again with spin–orbit coupling, so its gap with that may be too wide.", "Without a U, the gap in r²SCAN of a compound with moments on an open d shell can be several times too narrow.", "By the formula's charges, its Ir has four 5d electrons, and in an octahedron spin–orbit coupling usually leaves such an ion with no moment (J = 0). So the real crystal may well have no moments on Ir, and no order of them. In our tests K₂OsBr₆ and Ba₂YIrO₆ kept their moments even with the coupling, though both are really non-magnetic (Warzanowski et al., doi:10.1103/PhysRevB.108.125120, 2023; and Hammerath et al., arXiv:1707.06027, 2017)."]}, "run_times": {"this_property": ["r²SCAN finite-difference Γ-point phonons with their ground state (32 atoms, 96 k-points, spin-polarised): 76 min on 16 vCPUs (Intel Xeon).", "r²SCAN single point with Berry-phase polarisation, 49 runs (32 atoms, 120 k-points, spin-polarised): 49 s to 3.4 min each on 16 vCPUs, summing to 97 min.", "HSE06 single point (32 atoms, 24 k-points, spin-polarised): 2.8 min on 16 vCPUs (Intel Xeon).", "HSE06 DFPT permittivity and Born charges with their ground state (32 atoms, 24 k-points, spin-polarised): 52 min on 32 vCPUs (AMD EPYC).", "PBEsol+U single point, 6 runs (32 atoms, 24 k-points, spin-polarised): 23 to 35 s each on 4 vCPUs (AMD EPYC), summing to 3.1 min.", "PBEsol+U single point (32 atoms, 96 k-points, spin-polarised): 35 s on 16 vCPUs (Intel Xeon).", "PBEsol+U search for the lowest filling of the orbitals (32 atoms, 8 k-points, spin-polarised, light settings): 77 s on 4 vCPUs (AMD EPYC).", "PBEsol+U single point with band energies, 4 runs (32 atoms, 96 k-points, spin-polarised): from 32 s (bands at 124 k-points) to 72 s (bands at 65 k-points) on 16 vCPUs, summing to 3.5 min.", "PBEsol+U DFPT permittivity and Born charges with their ground state (32 atoms, 96 k-points, further k-points of its own for the field's response, spin-polarised): 22 min on 16 vCPUs (Intel Xeon).", "Together these used 82 vCPU-hours."]}}